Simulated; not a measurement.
{"formula": "Sn3SbF9", "space_group": "Pbcm", "property": "band gap", "method": {"name": "HSE06, without phonons or spin–orbit coupling, but for the values that name the coupling", "program": "dft", "known_error": "In our tests on ten ionic halides to which it gave 4 to 6 eV, HSE06 was 1.1 to 2.6 eV narrower than the measured band gap."}, "notes": ["The change that spin–orbit coupling makes to the gap is from HSE06 made self-consistent with it."], "values": {"band_gap_eV": 4.52, "gap_type": "direct", "valence_top_at": "Γ", "conduction_bottom_at": "Γ", "least_direct_gap_eV": 4.52, "band_gap_with_spin_orbit_eV": 4.49, "least_direct_gap_with_spin_orbit_eV": 4.49}, "structure": {"cell": {"a": 4.699, "b": 9.237, "c": 20.9}, "sites": [["Sn", "4c", 0.056, 0.25, 0], ["Sn", "8e", 0.4845, 0.5138, 0.1206], ["Sb", "4d", 0.0644, 0.7465, 0.25], ["F", "4d", 0.173, 0.4184, 0.25], ["F", "8e", 0.1979, 0.0432, 0.0519], ["F", "8e", 0.2154, 0.172, 0.1854], ["F", "8e", 0.2276, 0.6305, 0.6597], ["F", "8e", 0.3847, 0.1781, 0.5605]], "relaxed_in": "r²SCAN", "starting_structure": "a calculated one from the Materials Project"}, "ground_state": {"method": "r²SCAN", "program": "dft", "energy_above_hull_meV_per_atom": 2, "band_gap_eV": 3.9, "band_gap_with_spin_orbit_eV": 3.88, "magnetic_order": "none"}, "run_times": {"this_property": ["HSE06 single point with band energies (52 atoms, 8 k-points, bands at 3 k-points): 58 s on 32 vCPUs (AMD EPYC).", "HSE06 single point (52 atoms, 6 k-points): 27 s on 32 vCPUs (AMD EPYC).", "HSE06+SOC single point (52 atoms, 6 k-points): 2.1 min on 32 vCPUs (AMD EPYC).", "Together these used 1.9 vCPU-hours."]}}